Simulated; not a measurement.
{"formula": "La3Pd2PtSn3", "space_group": "P-62m", "property": "optical response and colour of a metal", "method": {"name": "r²SCAN", "program": "dft", "known_error": "In our tests on 21 metals, its reflectance near 633 nm missed the measured one by 4 percentage points in the median, but by 19 to 28 in copper, TiN and AuAl₂, and in an earlier test by 38 in VN."}, "notes": ["The spectrum is that of independent particles, without local fields or spin–orbit coupling. The free electrons' damping isn't calculated, but taken as 0.1 eV. The transitions between bands are smeared by 0.1 eV, and their lifetimes, which would smooth peaks and dips, are left out.", "A reflectance is a flat surface's at normal incidence, and the colour is that of its mirror reflection in daylight. They and ε are means over polarisations. The film is free-standing and has that mean ε, and the sunlight is AM1.5G. The sphere is far smaller than the wavelength, and a value for a range is a mean over photon energy.", "r²SCAN misplaces the f levels of La, so the transitions from or to them are unreliable.", "The lowest plasmon is taken as the first energy at which ε₁ rises through zero with an ε₂ under 2, or under 5 if that zero is sharp. The strongest peak of energy loss can lie far higher. Over 8 eV ε₁ often grazes zero, so the plasmon can be many eV wide, and another zero could have counted. Its energy hasn't been tested against measurement."], "values": {"unscreened_plasma_energy_of_free_electrons_eV": 1.92, "least_unscreened_plasma_energy_over_polarisations_eV": 1.42, "polarisation_of_plasmon_and_onset": "along c", "lowest_plasmon_eV": 13.03, "interband_onset_eV": null, "reflectance_percent": {"450 nm": 49, "550 nm": 50, "633 nm": 54, "650 nm": 55}, "permittivity_at_633_nm": {"ε1": 2.5, "ε2": 23}, "interband_ε2": {"0.5 eV": 14, "0.75 eV": 19, "1 eV": 28, "1.25 eV": 26, "1.5 eV": 29, "2 eV": 22, "3 eV": 15, "5 eV": 9.2}, "colour_CIELAB": {"L*": 77, "a*": 1, "b*": 1, "C*": 2}, "sunlight_absorbed_by_an_opaque_piece_percent": 47, "daylight_through_a_10_nm_film_percent": 22, "width_of_hyperbolic_range_eV": 0.01, "absorption_of_a_small_sphere_in_water_um2_per_um3": {"400 to 700 nm": 13, "700 to 1350 nm": 3.4}, "mean_interband_ε2_from_800_to_2500_nm": 23}, "structure": {"cell": {"a": 7.709, "c": 4.195}, "sites": [["La", "3f", 0.4127, 0, 0], ["Pd", "2d", "1/3", "2/3", 0.5], ["Pt", "1a", 0, 0, 0], ["Sn", "3g", 0.7526, 0, 0.5]], "relaxed_in": "r²SCAN", "starting_structure": "a calculated one from the Open Quantum Materials Database"}, "ground_state": {"method": "r²SCAN", "program": "dft", "energy_above_hull_meV_per_atom": 14, "magnetic_order": "none"}, "notes_on_the_results": {"notes": ["The free electrons' plasma energy is 1.92 eV (1.4 across c and 2.6 along c). The plasmon is given for light polarised along c, where the crystal conducts best. That polarisation's ε₁ first rises through zero at 0.41 eV, but with an ε₂ of 15 that is too damped to count as a plasmon. The lowest zero that is sharp, or has little loss, is the plasmon at 13.03 eV.", "Up to 8 eV, the mean ε₂ of the transitions between bands has a local peak of 30 at 1.6 eV. For light polarised along c, the ε₂ of the transitions between bands is already over 1 at 0.3 eV, the lowest energy that is looked at, so no onset is given. A clear window, in which it stays under 1 just above the plasmon, is looked for only where the plasmon lies under 5 eV.", "At 633 nm, depending on the polarisation, it reflects 56% across c and 52% along c, a contrast of 4 points.", "The absorption of a small sphere of it in water has no strong, clear peak between 0.5 and 5 eV, but rises to 56 μm² per μm³ by 5 eV. The sphere's plasmon needs ε₁ near −3.5 and a small ε₂.", "From 2.81 eV to 3.09 eV, ε₁ is negative for one polarisation and positive for another, and that is the widest of several such stretches. But to count as hyperbolic it has to be larger in size than ε₂ in both, and no such range is 0.05 eV wide. Within that stretch it comes nearest at 2.96 eV, where ε is −2.3 + 14i across c and 3.8 + 19i along c."]}, "run_times": {"this_property": ["r²SCAN single point with independent-particle optics (9 atoms, 396 k-points, 178 bands, k·p interpolation between the k-points): 2.6 min on 4 vCPUs (AMD EPYC)."]}}